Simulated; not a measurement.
{"formula": "Ba4Ru2WO12", "space_group": "R3m", "property": "band gap and magnetic moments under pressure", "method": {"name": "r²SCAN, from cells of slightly less and more volume with the shape and atoms relaxed, at 0 K", "program": "dft", "known_error": "In our tests of r²SCAN on nine mostly stiff crystals without moments, the gap's dE/d ln V was on average 1.0 eV from the measured one and its dE/dP 7 meV per GPa, though a soft crystal's error per GPa can be many times that, and those tests say nothing of a magnet's slopes."}, "notes": ["The slopes leave out spin–orbit coupling, which can change them.", "The remaining notes are on the crystal's structure and ground state.", "The magnetic orders were compared without spin–orbit coupling, which is strong on Ru, and can change which is lowest.", "r²SCAN can choose the wrong magnetic order, or give one to a crystal that really has none."], "caution": "The crystal's structure or ground state is in some doubt; see the notes after the results.", "values": {"gap_slope_with_pressure_meV_per_GPa": -20.5, "gap_slope_with_log_volume_eV": 2.31, "least_direct_gap_slope_with_log_volume_eV": 2.31, "log_moment_slope_with_log_volume": 0.43, "hydrostatic_bulk_modulus_GPa": 113}, "structure": {"cell": {"a": 5.71, "c": 27.923}, "sites": [["Ba", "3a", 0, 0, 0], ["Ba", "3a", 0, 0, 0.1542], ["Ba", "3a", 0, 0, 0.4196], ["Ba", "3a", 0, 0, 0.581], ["Ru", "3a", 0, 0, 0.29], ["Ru", "3a", 0, 0, 0.7086], ["W", "3a", 0, 0, 0.8687], ["O", "9b", 0.1593, 0.8407, 0.7424], ["O", "9b", 0.1617, 0.8383, 0.3289], ["O", "9b", 0.1664, 0.8336, 0.9153], ["O", "9b", 0.1744, 0.8256, 0.5034]], "relaxed_in": "r²SCAN", "starting_structure": "a calculated one from the Open Quantum Materials Database"}, "ground_state": {"method": "r²SCAN", "program": "dft", "energy_above_hull_meV_per_atom": 0, "band_gap_eV": 0.77, "band_gap_with_spin_orbit_eV": 0.76, "magnetic_order": "ferrimagnetic"}, "notes_on_the_results": {"notes": ["With 2% less and more volume (steps of 0.02 in ln V), and the shape and atoms relaxed, in the same magnetic order, the pressure changes by +2.40 and −2.11 GPa, which is a bulk modulus of 113 GPa. Each 1% of volume changes a by 0.27% and c by 0.45%.", "The r²SCAN gap changes by −47 meV when squeezed and by +46 meV when stretched, so dE/d ln V is 2.31 eV and dE/dP is −20.5 meV per GPa.", "The gap stays direct, so the least direct gap has nearly the same slope.", "The integral of the spin density's size, which is 0.30 μB per atom, changes by −0.90% when squeezed and by +0.84% when stretched, so d ln m/d ln V is 0.43.", "The remaining notes are on the crystal's structure and ground state.", "Without a U, the gap in r²SCAN of a compound with moments on an open d shell can be several times too narrow."]}, "run_times": {"this_property": ["r²SCAN relaxation in a fixed cell, 5 runs (19 atoms, 196 k-points, spin-polarised): from 26 s (2 steps) to 59 s (7 steps) on 16 vCPUs (AMD EPYC), summing to 3.9 min.", "r²SCAN single point with band energies, 3 runs (19 atoms, 196 k-points, spin-polarised): from 21 s (bands at 23 k-points) to 25 s (bands at 29 k-points) on 16 vCPUs (AMD EPYC), summing to 68 s.", "Together these used 81 vCPU-minutes."]}}